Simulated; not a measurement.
{"film": "amorphous In–Ga–Zn oxide (In:Ga:Zn = 1:1:4)", "defect": "one added H", "method": "Plane-wave PAW DFT in VASP 6.6.1, with the potentials In_d, Ga_d_GW, Zn, O and H, at 450 eV, in a periodic amorphous cell of about 72 metal atoms, made self-consistent at the one k-point (¼, ¼, ¼). Each run begins with a rough one in PBEsol, which in a charged cell gives a BRMIX warning, as it starts from neutral atoms. Every run is a single point at a structure that r²SCAN relaxed in our DFT code, in a cell that a learned potential had quenched. A defect's structure is a minimum from a search about one site. It needn't be the lowest there, nor its charge the stable one. The cell has one defect for about 100 O, and a uniform background cancels any charge. Its O are matched to the perfect film's by the least movement, which also names any vacant site, and a distance from the defect is from the nearest of that site and its H. r²SCAN and LAK are meta-GGAs, and HSE06 is a screened hybrid. A hyperfine coupling, as ESR or ENDOR sees it, is between the cell's one unpaired electron and a nucleus, with the atoms at rest, scalar relativity and no spin–orbit coupling. It has an isotropic (Fermi contact) part and a dipolar one, and its principal values include both. The core's polarisation is included for O, and left out for the metals. The nuclear g-factors are 5.586 for ¹H, −0.758 for ¹⁷O, 1.231 for ¹¹⁵In, 1.344 for ⁶⁹Ga and 0.350 for ⁶⁷Zn, from PySCF's table. An atom's spin is that within its own sphere, so the atoms' spins add up to less than one, and H's small sphere holds only about 37% of a neutral H atom's. The spread is the share of the atoms over which the spin lies, by the participation ratio of their spins' sizes. The pattern's standard deviation is that in field of all the ESR lines together, resolved splittings included, from the couplings of all the cell's In, Ga and H, taken as those isotopes, over all directions, at a g of 2 and in a much greater field. It isn't one line's width, and where one nucleus gives most of it, ESR may see separate lines. In, Ga and Zn count as bonded to O within 2.65, 2.35 and 2.5 Å, and to H within 2.45, 2.2 and 2.25, and H to O within 1.3.", "film's_making": "The film is modelled by 6 cubic, periodic and stoichiometric cells of 156 atoms, with no surface and no hydrogen of their own. A learned potential cooled each from a melt, at 10 K/ps from 1,900 to 700 K, at no pressure. 2 more of this film's cells were dropped for beginning to crystallise. r²SCAN relaxed the cells to zero pressure, though a cube keeps a shear stress of about 1 GPa, and aged them: it put a vacancy (neutral, and +2) or a proton at each O, or a hydride beside each metal atom, relaxed, undid that and relaxed again, and kept any form that was over 0.04 eV lower with no O–O or metal–metal bond. A wider search can still find lower ones. A sputtered or ALD film isn't made so, and its structure may differ.", "known_errors": "Such a form is almost never the stable one, and many sites have none. Of about 2,100, 99% lay over the mean of the two neighbouring charges in HSE06, and a neutral H atom by 1.7 to 3.2 eV. In eight small radicals in r²SCAN, each element's largest principal values were on average within 3% of those of PySCF with all electrons. In another, whose spin lies in a p orbital of O, r²SCAN's isotropic part there was 50% too large, and HSE06's 4%. At a Zn with spin in its d shell, the core's term that is left out can exceed the isotropic coupling. In six defects' cells in r²SCAN, four k-points moved the largest isotropic coupling by at most 3%, though in three the gap closed, so a larger cell, which wasn't tried, might not hold the electron so. LAK's and HSE06's values are at r²SCAN's structure, and would differ at their own. No second code has repeated a film.", "lab_check": "Against the largest principal values at ten nuclei, of interstitial Zn in ZnSe, H in CaF₂, muonium in MgO and the radicals ZnH, GaO and InO, HSE06's median miss was 5%, with eight within 30%, which passes our bars of 15% and three quarters. r²SCAN's was 5%, and LAK's 6%. But the only Ga and In among them, in GaO and InO, were 46 and 68% too small in HSE06, 30 and 44% in r²SCAN, and 10 and 12% in LAK. We found no measured coupling of a vacancy, or in a film.", "series": "Hyperfine couplings: added H atoms in amorphous In–Ga–Zn oxide (In:Ga:Zn = 1:1:4)", "cell": {"name": "cell 2, site 98", "atoms_with_no_defect": "In12 Ga12 Zn48 O84", "side_Å": 12.43, "film's_density_g/cm³": 5.7}, "charge": "0", "hydrogen_is": "H on metal", "about_this_form": ["This form is a minimum in r²SCAN, but not in HSE06. Relaxing it in HSE06 in our DFT code led to another structure, with a move of 1.2 Å and a formation energy about 2.4 eV lower, whose highest electron lies in the conduction band. All values here, HSE06's included, are at r²SCAN's structure."], "electrons": "one fewer than O²⁻, OH⁻, H⁻ and H₂ need, as with a neutral H atom or a hole on O", "spin's_spread": {"r²SCAN": 0.097, "LAK": 0.101, "HSE06": 0.057}, "atom_with_the_most_spin_in_its_sphere": {"r²SCAN": "O 83", "LAK": "O 83", "HSE06": "H 156"}, "nuclei,_which_are_any_H_and_the_atoms_with_the_most_spin_or_contact_density": [{"nucleus": "¹H of atom 156", "neighbours_(and_how_many_O_each_metal_has)": "Zn at 1.71 Å (3 O), In at 1.98 Å (5 O); nearest O at 2.46 and 2.57 Å", "spin_in_s,_p_and_d": {"r²SCAN": "0.104 0.000 0.000", "LAK": "0.096 0.000 0.000", "HSE06": "0.163 0.000 0.000"}, "isotropic_coupling_MHz": {"r²SCAN": 405, "LAK": 368, "HSE06": 621}, "principal_values_MHz": {"r²SCAN": [404, 405, 406], "LAK": [367, 368, 369], "HSE06": [619, 621, 622]}}, {"nucleus": "¹⁷O of atom 83", "neighbours_(and_how_many_O_each_metal_has)": "Zn at 1.90 Å (3 O), Zn at 1.97 Å (4 O), Zn at 1.98 Å (4 O), Zn at 2.25 Å (5 O)", "from_the_defect_Å": 2.46, "in_the_perfect_film": "Zn at 1.91 Å (4 O), Zn at 1.92 Å (4 O), Zn at 1.94 Å (4 O)", "moved_from_there_Å": 1.02, "spin_in_s,_p_and_d": {"r²SCAN": "0.003 0.110 0.000", "LAK": "0.003 0.110 0.000", "HSE06": "0.003 0.155 0.000"}, "isotropic_coupling_MHz": {"r²SCAN": -19.5, "HSE06": -16.1}, "principal_values_MHz": {"r²SCAN": [1.2, 1.4, -61.2], "LAK": [-4.1, -4.2, -62.0], "HSE06": [13.2, 13.6, -75.0]}}, {"nucleus": "¹⁷O of atom 108", "neighbours_(and_how_many_O_each_metal_has)": "Zn at 1.97 Å (5 O), In at 2.09 Å (5 O), Zn at 2.10 Å (5 O), In at 2.22 Å (5 O)", "from_the_defect_Å": 2.57, "in_the_perfect_film": "Zn at 1.90 Å (5 O), In at 2.02 Å (5 O), In at 2.07 Å (5 O)", "moved_from_there_Å": 0.36, "spin_in_s,_p_and_d": {"r²SCAN": "0.002 0.090 0.000", "LAK": "0.002 0.091 0.000", "HSE06": "0.002 0.105 0.000"}, "isotropic_coupling_MHz": {"r²SCAN": -9.8, "HSE06": -4.9}, "principal_values_MHz": {"r²SCAN": [7.2, 7.3, -44.0], "LAK": [2.0, 2.2, -46.6], "HSE06": [15.1, 15.4, -45.0]}}, {"nucleus": "⁶⁷Zn of atom 63", "neighbours": "O at 1.90, 1.96 and 1.96 Å; H at 1.71 Å; nearest metal Zn at 2.69 Å", "from_the_defect_Å": 1.71, "in_the_perfect_film": "O at 1.92, 2.00, 2.01 and 2.05 Å; nearest metal Zn at 2.60 Å", "moved_from_there_Å": 0.79, "spin_in_s,_p_and_d": {"r²SCAN": "-0.010 0.002 0.059", "LAK": "-0.010 0.000 0.060", "HSE06": "-0.015 0.004 0.066"}, "isotropic_coupling_MHz": {"r²SCAN": -45.9, "LAK": -42.7, "HSE06": -70.0}, "principal_values_MHz": {"r²SCAN": [-38.7, -40.3, -58.9], "LAK": [-35.2, -37.4, -55.5], "HSE06": [-60.3, -64.4, -85.3]}}, {"nucleus": "⁶⁷Zn of atom 43", "neighbours": "O at 1.95, 1.97, 2.10, 2.11 and 2.48 Å; nearest metal Zn at 2.85 Å", "from_the_defect_Å": 4.31, "in_the_perfect_film": "O at 1.96, 2.05, 2.07, 2.28 and 2.44 Å; nearest metal Zn at 2.88 Å", "moved_from_there_Å": 0.64, "spin_in_s,_p_and_d": {"r²SCAN": "-0.003 -0.002 0.021", "LAK": "-0.003 -0.002 0.023", "HSE06": "-0.003 -0.001 0.009"}, "isotropic_coupling_MHz": {"r²SCAN": -14.9, "LAK": -14.6, "HSE06": -12.1}, "principal_values_MHz": {"r²SCAN": [-12.1, -13.5, -19.0], "LAK": [-11.4, -13.2, -19.1], "HSE06": [-10.8, -11.4, -14.0]}}, {"nucleus": "¹¹⁵In of atom 1", "neighbours": "O at 2.09, 2.13, 2.13, 2.14 and 2.18 Å; nearest metal Zn at 3.02 Å", "from_the_defect_Å": 2.79, "in_the_perfect_film": "O at 2.02, 2.12, 2.14, 2.17 and 2.26 Å; nearest metal Zn at 3.02 Å", "moved_from_there_Å": 0.12, "spin_in_s,_p_and_d": {"r²SCAN": "-0.002 -0.002 0.000", "LAK": "-0.002 -0.002 0.000", "HSE06": "-0.002 -0.003 -0.001"}, "isotropic_coupling_MHz": {"r²SCAN": -44.6, "LAK": -51.6, "HSE06": -54.2}, "principal_values_MHz": {"r²SCAN": [-43.4, -45.1, -45.4], "LAK": [-50.1, -51.9, -52.8], "HSE06": [-52.2, -54.4, -55.8]}}, {"nucleus": "¹¹⁵In of atom 8", "neighbours": "O at 2.11, 2.13, 2.14, 2.22 and 2.27 Å; H at 1.98 Å; nearest metal Zn at 3.15 Å", "from_the_defect_Å": 1.98, "in_the_perfect_film": "O at 2.07, 2.15, 2.15, 2.16 and 2.22 Å; nearest metal Zn at 3.06 Å", "moved_from_there_Å": 0.06, "spin_in_s,_p_and_d": {"r²SCAN": "-0.008 -0.002 0.013", "LAK": "-0.007 -0.003 0.012", "HSE06": "-0.013 -0.004 0.019"}, "isotropic_coupling_MHz": {"r²SCAN": -230, "LAK": -195, "HSE06": -368}, "principal_values_MHz": {"r²SCAN": [-211, -239, -240], "LAK": [-177, -203, -204], "HSE06": [-339, -381, -384]}}], "ESR_pattern's_standard_deviation_mT": {"whole": {"r²SCAN": 25.3, "LAK": 22.0, "HSE06": 39.9}, "without_the_nucleus_that_adds_most": {"r²SCAN": 9.2, "LAK": 9.2, "HSE06": 12.8}}, "run_times": ["r²SCAN single point with spin, and hyperfine couplings, in VASP (157 atoms): 1,509 s on 16 vCPUs (AMD EPYC).", "LAK single point with spin, and hyperfine couplings, in VASP (157 atoms): 2,147 s on 16 vCPUs (AMD EPYC).", "HSE06 single point with spin, and hyperfine couplings, in VASP (157 atoms): 4,124 s on 32 vCPUs (Intel Xeon)."]}